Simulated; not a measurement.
{"formula": "Rb2Se2O7", "space_group": "C2/c", "property": "vacancy", "of": {"defect": "Se vacancy", "charge": 0}, "method": {"name": "r²SCAN supercell, relaxed in a fixed cell", "program": "dft", "known_error": "In 25 pure metals the vacancy's energy was 0.3 eV from the measured one on average and up to 1.1 eV off, and five vacancies other than O's in compounds with a gap were 0.2 to 1.1 eV too low; no alloy or metallic compound was checked, and of magnetic compounds only two oxides, whose O vacancies were 0.3 and 0.9 eV too high."}, "notes": ["Those differ slightly, which adds to the error of any difference between the runs, and can by itself fail a check.", "It is in a supercell of 66 atoms that repeats every 10.6 Å.", "In the compound the chemical potential of Se is at most its element's, and wherever it is lower, the vacancy costs less by as much.", "Only the neutral defect was calculated, though in a crystal with a gap a charged one may cost less.", "The remaining notes are on the crystal's structure and ground state.", "The gap in r²SCAN is typically 20 to 30% too narrow, by our tests."], "caution": "The crystal's structure or ground state is in some doubt; see the notes after the results.", "structure": {"cell": {"a": 13.161, "b": 7.807, "c": 7.807, "beta": 94.01}, "sites": [["Rb", "8f", 0.1453, 0.1457, 0.3601], ["Se", "8f", 0.1046, 0.3232, 0.8645], ["O", "4e", 0, 0.5656, 0.25], ["O", "8f", 0.0561, 0.2066, 0.0101], ["O", "8f", 0.1574, 0.2062, 0.7239], ["O", "8f", 0.1729, 0.4837, 0.9343]], "relaxed_in": "r²SCAN", "starting_structure": "a calculated one from the Materials Project"}, "values": {"formation_energy_with_its_atom_put_in_its_element_eV": 4.63, "the_same_with_no_atom_moved_eV": 11.08, "element_as": "trigonal Se (space group P3_121)", "change_of_net_moment_muB": null}, "ground_state": {"method": "r²SCAN", "program": "dft", "energy_above_hull_meV_per_atom": 0, "magnetic_order": "none"}, "notes_on_the_results": {"notes": ["Relaxing moves the nearest atoms: 4 O by between 0.49 Å inwards and 0.14 Å outwards. That counts only the distance from the site, and the whole move is up to 2.75 Å. The distances that shorten by 0.4 Å or more, to under 3.6 Å, are 2 O–O from 2.74 to 1.22 Å, 1 O–Rb from 4.28 to 3.09 Å, 2 O–Rb from 5.28 to 3.16 Å, 1 O–Rb from 4.96 to 3.17 Å, 1 O–Rb from 3.86 to 3.22 Å, 1 O–Rb from 4.85 to 3.23 Å and 14 more, which may include new bonds.", "Some of its spins oppose each other, with up to 0.6 μB on one atom. A state with parallel spins on its separate groups of O may lie as low, so its moment is unsure. The crystal's gap in r²SCAN is 4.07 eV, and the vacancy leaves 5.0 electrons in it, about 0.5 eV above the valence band, and 4.0 electrons in it, about 1.2 eV above the valence band, and 2.0 electrons in it, about 1.7 eV above the valence band, and 2.0 electrons in it, about 2.2 eV above the valence band, and 4.0 empty states in it, about 2.9 eV above the valence band.", "One Rb lies 7.6 Å away, about as far as the supercell reaches, yet its bond to one O, which is 7.0 Å from the defect, goes from 2.94 to 3.11 Å. So the distortion may be that of the defect and its copies together, and a lone one's may differ. A learned potential (PET-OMat) gave DFT its first guess. It also pushed the atoms around this vacancy to look for other minima, and the lowest that it reached in that way led DFT to a higher form. Ten further starting structures for DFT had a new bond or two between the vacancy's anions, or one anion moved into the empty site. One of the first kind gave the lowest form. Also relaxed: the same site from a starting structure with an anion in the empty site, 0.17 eV higher (its largest move is O's 1.71 Å, its shortest new contact is O–O at 1.27 Å and its highest filled level lies about 0.9 eV above the valence band); the same site from a starting structure with bonded anions, 0.19 eV higher (its largest move is O's 1.60 Å, its shortest new contact is O–O at 1.29 Å and its highest filled level lies about 0.9 eV above the valence band); the same site from a starting structure with bonded anions, 0.24 eV higher (its largest move is O's 1.64 Å, its shortest new contact is O–O at 1.27 Å and its highest filled level lies about 1.0 eV above the valence band); the same site from a pushed guess, 0.27 eV higher; the same site from a starting structure with bonded anions, 0.92 eV higher; the same site from the undistorted crystal, 1.91 eV higher; the same site from a starting structure with an anion in the empty site, 3.11 eV higher.", "The remaining notes are on the crystal's structure and ground state.", "Learned potentials relaxed some other structures of this formula and put them higher, and DFT didn't calculate them, so one may still be lower."]}, "run_times": {"this_property": ["The learned potential PET-OMat, relaxations of a supercell with a vacancy (65 atoms, 1 defect position): 3.9 min on 16 vCPUs (AMD EPYC).", "r²SCAN relaxation in a fixed cell, 19 runs (8 k-points): from 34 s (66 atoms, 6 steps) to 5.2 min (65 atoms, spin-polarised, 23 steps) on 16 vCPUs, summing to 41 min.", "r²SCAN single point, 27 runs (65 atoms, spin-polarised): from 22 s to 2.3 min (both of those: 8 k-points) on 16 vCPUs, summing to 23 min.", "r²SCAN single point, 2 runs (22 atoms): 16 s (24 k-points) and 34 s (36 k-points) on 4 vCPUs (AMD EPYC).", "r²SCAN single point, 4 runs (65 atoms, 8 k-points, spin-polarised): 4.8 to 7.9 min each on 16 vCPUs (AMD EPYC), summing to 27 min.", "r²SCAN single point (65 atoms, 8 k-points, spin-polarised): 11 min on 4 vCPUs (Intel Xeon).", "Together these used 26 vCPU-hours.", "Its runs, timed or not, include those on the perfect crystal, but not any shared ones behind its element's energy."]}}